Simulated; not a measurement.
{"formula": "Ti3Ni", "space_group": "Cmcm", "property": "Bader charges", "method": {"name": "r²SCAN, with Bader's analysis of an all-electron density by linearised augmented plane waves (LAPW), on the structure that was relaxed by PAW", "program": "The DFT code, after a first analysis in the DFT code", "known_error": "LAPW is used since a first analysis by PAW showed a very flat density between the atoms. There a small change of the density can create, remove or multiply the electrons outside the atoms, and the DFT code warns that even a small error or strain can change an atom's charge by over 1 e. We give no figure for LAPW's own error, and these values are for one functional, one volume and one k-mesh, and for its default basis. A larger basis can still change or remove a faint maximum."}, "notes": ["Sites are numbered by element in the order of the structure's list, and are given only where an element's atoms differ by 0.05 e or more.", "A Bader charge is not an oxidation state: in a salt it's usually smaller, and in an alloy it also counts how the atoms share the space.", "Our own script averages the atoms' charges, and gives any maximum of the density on a bond between two like atoms of a non-metal or metalloid to those atoms.", "Electrons between the atoms, as in an electride, count as an atom's unless the density has a maximum there."], "structure": {"cell": {"a": 6.505, "b": 9.268, "c": 4.047}, "sites": [["Ti", "4c", 0, 0.1048, 0.25], ["Ti", "8g", 0.2113, 0.384, 0.25], ["Ni", "4c", 0, 0.6736, 0.25]], "relaxed_in": "r²SCAN", "starting_structure": "a calculated one from the Open Quantum Materials Database"}, "values": {"mean_charges_e": {"Ti": 0.75, "Ni": -2.08}, "charges_of_unlike_sites_e": {"Ti1": 0.46, "Ti2": 0.9}, "mean_basin_volumes_Å3": {"Ti": 12.9, "Ni": 21.6}, "electrons_outside_the_atoms_per_formula_unit": 0.17}, "ground_state": {"method": "r²SCAN", "program": "dft", "energy_above_hull_meV_per_atom": 69, "magnetic_order": "none"}, "notes_on_the_results": {"notes": ["The density has maxima away from the nuclei, whose 0.17 electrons per formula unit belong to no atom.", "Those maxima are faint: on the way to a nearby nucleus the density falls by at most 0.094%. The charges of a formula unit's atoms add up to the electrons outside the atoms, and so depend on them too.", "A run by PAW on the same build, with a cutoff of 700 eV, has 0.17 electrons per formula unit outside the atoms, and the same charges within 0.01 e.", "The remaining notes are on the crystal's structure and ground state.", "Another structure of this formula, one built by analogy with a form of Ti₃Pd, in space group Pm-3n, lies 38 meV per atom below the crystal."]}, "run_times": {"this_property": ["r²SCAN single point with Bader charges (8 atoms, 720 k-points): 1.8 min on 4 vCPUs (Intel Xeon).", "r²SCAN all-electron LAPW single point with Bader charges (8 atoms, 720 k-points): 3.8 min on 4 vCPUs (Intel Xeon).", "r²SCAN single point with Bader charges (8 atoms, 720 k-points, 700 eV cutoff): 2.6 min on 4 vCPUs (Intel Xeon).", "Together these used 33 vCPU-minutes."]}}